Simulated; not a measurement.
{"formula": "C18H26N2O14S2", "space_group": "P-1", "property": "electric field gradients and quadrupole couplings", "method": {"name": "r²SCAN+rVV10", "program": "dft", "known_error": "In our tests on 74 crystals, 83 quadrupole couplings of various elements lay typically 10% from the measured ones, and within 25% four times in five, though small ones can be far off."}, "notes": ["The gradients are for atoms at rest. Vzz is the tensor's principal value of largest size. A coupling is the size of eQVzz/h, for the isotope's tabulated quadrupole moment Q (Stone, IAEA, INDC(NDS)-0833, 2021). A site's number counts its element's sites in the structure's order.", "Our tests had no ²H, and no ¹⁴N in a molecule. Where water or a CH₃, NH₃ or NH₄ group turns, a measured coupling is an average, and can be far smaller.", "The remaining notes are on the crystal's structure and ground state.", "In a crystal of molecules, the gap in r²SCAN+rVV10 was typically 35 to 45% narrower than by G₀W₀ in our tests."], "caution": "Some of these results are doubtful; see the notes after them.", "values": {"sites": {"C1": {"Vzz_1e21_V_per_m2": 3.74, "asymmetry": 0.37}, "C2": {"Vzz_1e21_V_per_m2": -1.08, "asymmetry": 0.9}, "C3": {"Vzz_1e21_V_per_m2": 3.45, "asymmetry": 0.18}, "C4": {"Vzz_1e21_V_per_m2": 3.7, "asymmetry": 0.36}, "C5": {"Vzz_1e21_V_per_m2": -1.74, "asymmetry": 0.22}, "C6": {"Vzz_1e21_V_per_m2": -3.59, "asymmetry": 0.41}, "C7": {"Vzz_1e21_V_per_m2": 3.48, "asymmetry": 0.84}, "C8": {"Vzz_1e21_V_per_m2": 3.55, "asymmetry": 0.19}, "C9": {"Vzz_1e21_V_per_m2": 2.19, "asymmetry": 0.3}, "H1": {"Vzz_1e21_V_per_m2": 2.67, "asymmetry": 0.05, "isotope": "2H", "quadrupole_coupling_size_MHz": 0.185, "highest_NQR_line_MHz": 0.141}, "H2": {"Vzz_1e21_V_per_m2": 2.67, "asymmetry": 0.04, "isotope": "2H", "quadrupole_coupling_size_MHz": 0.184, "highest_NQR_line_MHz": 0.14}, "H3": {"Vzz_1e21_V_per_m2": 2.85, "asymmetry": 0.04, "isotope": "2H", "quadrupole_coupling_size_MHz": 0.197, "highest_NQR_line_MHz": 0.149}, "H4": {"Vzz_1e21_V_per_m2": 2.7, "asymmetry": 0.05, "isotope": "2H", "quadrupole_coupling_size_MHz": 0.186, "highest_NQR_line_MHz": 0.142}, "H5": {"Vzz_1e21_V_per_m2": 2.68, "asymmetry": 0.07, "isotope": "2H", "quadrupole_coupling_size_MHz": 0.185, "highest_NQR_line_MHz": 0.142}, "H6": {"Vzz_1e21_V_per_m2": 2.97, "asymmetry": 0.18, "isotope": "2H", "quadrupole_coupling_size_MHz": 0.205, "highest_NQR_line_MHz": 0.163}, "H7": {"Vzz_1e21_V_per_m2": 1.86, "asymmetry": 0.05, "isotope": "2H", "quadrupole_coupling_size_MHz": 0.129, "highest_NQR_line_MHz": 0.098}, "H8": {"Vzz_1e21_V_per_m2": 2.82, "asymmetry": 0.05, "isotope": "2H", "quadrupole_coupling_size_MHz": 0.195, "highest_NQR_line_MHz": 0.148}, "H9": {"Vzz_1e21_V_per_m2": 2.84, "asymmetry": 0.06, "isotope": "2H", "quadrupole_coupling_size_MHz": 0.196, "highest_NQR_line_MHz": 0.15}, "H10": {"Vzz_1e21_V_per_m2": 2.85, "asymmetry": 0.07, "isotope": "2H", "quadrupole_coupling_size_MHz": 0.197, "highest_NQR_line_MHz": 0.151}, "H11": {"Vzz_1e21_V_per_m2": 2.88, "asymmetry": 0.1, "isotope": "2H", "quadrupole_coupling_size_MHz": 0.199, "highest_NQR_line_MHz": 0.154}, "H12": {"Vzz_1e21_V_per_m2": 3.63, "asymmetry": 0.11, "isotope": "2H", "quadrupole_coupling_size_MHz": 0.251, "highest_NQR_line_MHz": 0.195}, "H13": {"Vzz_1e21_V_per_m2": 3.39, "asymmetry": 0.11, "isotope": "2H", "quadrupole_coupling_size_MHz": 0.234, "highest_NQR_line_MHz": 0.182}, "O1": {"Vzz_1e21_V_per_m2": -13.0, "asymmetry": 0.36, "isotope": "17O", "quadrupole_coupling_size_MHz": 8.03, "highest_NQR_line_MHz": 2.35}, "O2": {"Vzz_1e21_V_per_m2": 11.8, "asymmetry": 0.06, "isotope": "17O", "quadrupole_coupling_size_MHz": 7.31, "highest_NQR_line_MHz": 2.19}, "O3": {"Vzz_1e21_V_per_m2": 13.8, "asymmetry": 0.54, "isotope": "17O", "quadrupole_coupling_size_MHz": 8.57, "highest_NQR_line_MHz": 2.44}, "O4": {"Vzz_1e21_V_per_m2": 13.2, "asymmetry": 0.21, "isotope": "17O", "quadrupole_coupling_size_MHz": 8.18, "highest_NQR_line_MHz": 2.43}, "O5": {"Vzz_1e21_V_per_m2": -12.9, "asymmetry": 0.83, "isotope": "17O", "quadrupole_coupling_size_MHz": 8.0, "highest_NQR_line_MHz": 2.18}, "O6": {"Vzz_1e21_V_per_m2": 12.9, "asymmetry": 0.09, "isotope": "17O", "quadrupole_coupling_size_MHz": 8.0, "highest_NQR_line_MHz": 2.4}, "O7": {"Vzz_1e21_V_per_m2": 12.4, "asymmetry": 0.03, "isotope": "17O", "quadrupole_coupling_size_MHz": 7.66, "highest_NQR_line_MHz": 2.3}, "N": {"Vzz_1e21_V_per_m2": -2.85, "asymmetry": 0.7, "Vzz_axis": "at 55° to the line to its nearest atom, an H", "isotope": "14N", "quadrupole_coupling_size_MHz": 1.41, "highest_NQR_line_MHz": 1.3}, "S": {"Vzz_1e21_V_per_m2": 2.65, "asymmetry": 0.52, "isotope": "33S", "quadrupole_coupling_size_MHz": 4.45, "highest_NQR_line_MHz": 2.32}}}, "structure": {"cell": {"a": 6.746, "b": 6.999, "c": 12.548, "alpha": 97.59, "beta": 93.62, "gamma": 109.96}, "sites": [["C", "2i", 0.0606, 0.3573, 0.0562], ["C", "2i", 0.0746, 0.7552, 0.4948], ["C", "2i", 0.0805, 0.1352, 0.3142], ["C", "2i", 0.0868, 0.7149, 0.0482], ["C", "2i", 0.138, 0.9152, 0.6818], ["C", "2i", 0.1462, 0.2996, 0.501], ["C", "2i", 0.1563, 0.7028, 0.3936], ["C", "2i", 0.2141, 0.8603, 0.5873], ["C", "2i", 0.2217, 0.2434, 0.4047], ["H", "2i", 0.0258, 0.6448, 0.8731], ["H", "2i", 0, 0.7173, 0.1184], ["H", "2i", 0.1398, 0.0907, 0.2402], ["H", "2i", 0.1569, 0.2612, 0.0609], ["H", "2i", 0.2005, 0.8687, 0.048], ["H", "2i", 0.1997, 0.4218, 0.6468], ["H", "2i", 0.3036, 0.5801, 0.996], ["H", "2i", 0.307, 0.6236, 0.1305], ["H", "2i", 0.3826, 0.8992, 0.5837], ["H", "2i", 0.3916, 0.2893, 0.4029], ["H", "2i", 0.4198, 0.727, 0.334], ["H", "2i", 0.4146, 0.4848, 0.8407], ["H", "2i", 0.4493, 0.7227, 0.8563], ["O", "2i", 0.0413, 0.6195, 0.3074], ["O", "2i", 0.2117, 0.0531, 0.8889], ["O", "2i", 0.2849, 0.4069, 0.5868], ["O", "2i", 0.3639, 0.754, 0.4037], ["O", "2i", 0.4452, 0.6082, 0.8945], ["O", "2i", 0.4389, 0.2586, 0.7715], ["O", "2i", 0.4778, 0.9403, 0.8004], ["N", "2i", 0.2063, 0.5733, 0.0594], ["S", "2i", 0.3256, 0.047, 0.7953]], "relaxed_in": "r²SCAN+rVV10", "starting_structure": "a measured one from the Crystallography Open Database"}, "ground_state": {"method": "r²SCAN+rVV10", "program": "dft", "energy_above_hull_meV_per_atom": 155, "magnetic_order": "none"}, "notes_on_the_results": {"notes": ["By Löwdin's projections, N's p orbital along the axis of Vzz holds 1.42 electrons, and the two across it 1.27 each on average. These counts move charge from anions to cations, so they compare only between sites with like neighbours, and to about 0.03 electron. In our tests an imbalance of under 0.2 electron followed the gradient poorly.", "Where the asymmetry is near 1, Vzz's sign and axis say little.", "The remaining notes are on the crystal's structure and ground state.", "Its volume ends 5% smaller than in the measured structure from which it began. The calculation leaves out thermal and zero-point expansion."]}, "run_times": {"this_property": ["r²SCAN+rVV10 single point with electric field gradients (62 atoms, 90 k-points): 44 s on 16 vCPUs (Intel Xeon).", "r²SCAN+rVV10 single point (62 atoms, 90 k-points): 73 s on 16 vCPUs (Intel Xeon).", "Together these used 31 vCPU-minutes."]}}